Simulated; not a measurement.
{"formula": "Ba4Sn9Bi3", "space_group": "P6_3/mmc", "property": "Bader charges", "method": {"name": "r²SCAN, with Bader's analysis of the density", "program": "our DFT code", "known_error": "In our tests on over 100 crystals, our DFT code's and VASP's mean charges of an element differed by 0.01 e in the median, and by about 0.3 e at most, in perchlorates, where our DFT code's match a calculation with all the electrons."}, "notes": ["Sites are numbered by element in the order of the structure's list, and are given only where an element's atoms differ by 0.05 e or more.", "A Bader charge is not an oxidation state: in a salt it's usually smaller, and in an alloy it also counts how the atoms share the space.", "Our own script averages the atoms' charges, and gives any maximum of the density on a bond between two like atoms of a non-metal or metalloid to those atoms.", "Electrons between the atoms, as in an electride, count as an atom's unless the density has a maximum there.", "The values leave out spin–orbit coupling.", "The remaining notes are on the crystal's structure and ground state.", "r²SCAN puts grey tin, the reference for Sn, about 0.1 eV per atom too far below white tin, the metal (against the real difference in Mehl et al., arXiv:2010.07168). So a metal's formation energy can be about 0.1 eV too high for each Sn atom, as our fit to measured intermetallics also finds, with a wide scatter. That changes its energy above the hull only where elemental Sn is a competing phase."], "values": {"mean_charges_e": {"Ba": 1.24, "Sn": -0.4, "Bi": -0.44}, "charges_of_unlike_sites_e": {"Sn1": -0.46, "Sn2": -0.38}, "mean_basin_volumes_Å3": {"Ba": 28.9, "Sn": 33.7, "Bi": 36.6}}, "structure": {"cell": {"a": 7.393, "c": 22.344}, "sites": [["Ba", "2a", 0, 0, 0], ["Ba", "2b", 0, 0, 0.25], ["Ba", "4f", "1/3", "2/3", 0.1352], ["Sn", "6h", 0.5312, 0.0624, 0.25], ["Sn", "12k", 0.197, 0.394, 0.6246], ["Bi", "6g", 0.5, 0, 0]], "relaxed_in": "r²SCAN", "starting_structure": "a calculated one from the Materials Project"}, "ground_state": {"method": "r²SCAN", "program": "our DFT code", "energy_above_hull_meV_per_atom": 39, "magnetic_order": "none"}, "run_times": {"this_property": ["Our DFT code, r²SCAN single point with Bader charges (32 atoms, 147 k-points): 50 s on 16 vCPUs (Intel Xeon)."]}}